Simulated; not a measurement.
{"formula": "BaSbO2Cl", "space_group": "Cmcm", "property": "point defect", "of": {"defect": "O on Cl's site"}, "method": {"name": "HSE06 supercell at one k-point, with the atoms held where r²SCAN left them after a search in PBEsol, and corrected for its size", "program": "VASP 6.6.1, with our DFT code for the band gap and the permittivities, and pydefect 0.10.1 for the correction"}, "notes": ["Charges from +1 to −1 were calculated, in a supercell of 60 atoms whose images lie 11.1 Å apart. There, at one mean-value k-point, away from Γ, VASP relaxed eleven defect structures with PBEsol, and then, with r²SCAN, the best at each charge that the defect held. A relaxation stops, often at its first step in the second functional, once it is predicted to gain under 4 meV more in the first or 8 meV in the second, and that gain is counted. One that runs out of steps may have up to 50 meV left. The size correction (after Kumagai and Oba) uses a static permittivity of 9.1 to 12.3 by axis.", "The remaining notes are on the crystal's structure and ground state.", "The gap in r²SCAN is typically 20 to 30% too narrow, by our tests."], "caution": "Some of these results are doubtful; see the notes after them.", "structure": {"cell": {"a": 5.88, "b": 12.924, "c": 5.544}, "sites": [["Ba", "4c", 0, 0.1278, 0.25], ["Sb", "4c", 0, 0.4311, 0.25], ["O", "8e", 0.2837, 0, 0], ["Cl", "4c", 0, 0.7518, 0.25]], "relaxed_in": "r²SCAN", "starting_structure": "a measured one from the Crystallography Open Database"}, "values": {"host_band_gap_eV": 3.98, "stable_charges": [1, -1], "transition_levels": [{"charges": "+1/-1", "above_valence_band_eV": 1.75, "below_conduction_band_eV": 2.23}]}, "ground_state": {"method": "r²SCAN", "program": "our DFT code", "energy_above_hull_meV_per_atom": 0, "magnetic_order": "none"}, "notes_on_the_results": {"notes": ["VASP then ran HSE06 on four of the defect's structures and on the perfect cell, with the atoms held. Those are the states that were stable in r²SCAN or might become so, and the hybrid hasn't tested any other charge. The valence-band top is the perfect cell's highest level, moved by r²SCAN's step from its k-point to the true top, and the gap of 4.0 eV is HSE06's by our DFT code. These values leave out spin–orbit coupling, which narrows the ground state's gap by 0.02 eV.", "As the Fermi level rises through the gap, the defect's charge goes from +1 to −1. (+1/−1) lies 1.75 eV above the valence-band top and 2.23 eV below the conduction-band bottom. It takes more than one electron at once (negative U), and there the charge 0 lies 0.41 eV higher.", "Counting from the valence-band top, the study from r²SCAN's energies, in the same gap, has (+1/−1) at 1.68 eV.", "At a charge of −1, it has 1 Sb at 2.01 Å, 3 Ba at 2.82 to 3.15 Å and 4 O at 2.84 to 3.74 Å, where Cl had 4 Ba at 3.18 to 3.35 Å, 4 Sb at 3.64 to 3.74 Å and 8 O at 3.76 to 3.87 Å (of which 1 Ba is now 4.67 Å away, 3 Sb are now 4.07 to 4.37 Å away and 4 O are now 4.37 to 4.87 Å away), and lies 1.3 Å off the site. At a charge of +1, it has 1 Sb at 1.86 Å, 3 Ba at 2.70 to 3.31 Å and 2 O at 2.90 Å, where Cl had 4 Ba at 3.18 to 3.35 Å, 4 Sb at 3.64 to 3.74 Å and 8 O at 3.76 to 3.87 Å (of which 1 Ba is now 5.50 Å away, 3 Sb are now 4.69 to 4.97 Å away and 6 O are now 4.38 to 5.42 Å away), and lies 2.1 Å off the site.", "At a charge of +1 it has moved so far that it is really an interstitial beside a vacancy. Only the nearest neighbours are listed, so longer bonds may be left out.", "HSE06 often makes so wide a gap too narrow, by a few tenths of an eV or, in the widest, by over 2 eV, so levels may lie further from one edge or both than is given, and one just inside the true gap may be missed."], "on_the_method": {"known_error": "This sort of defect wasn't checked systematically, but donors' levels deeper than 0.1 eV were 0.3 eV from measured ones on average, and anion vacancies' 0.5 eV."}}, "run_times": {"this_property": ["Our DFT code, r²SCAN single point (10 atoms, 48 k-points): 7 s on 4 vCPUs (AMD EPYC).", "Our DFT code, HSE06 single point with band energies (10 atoms, 36 k-points, bands at 3 k-points): 43 s on 16 vCPUs (AMD EPYC).", "Our DFT code, r²SCAN single point with band energies (10 atoms, 90 k-points, bands at 4 k-points): 10 s on 4 vCPUs (AMD EPYC).", "Our DFT code, r²SCAN DFPT Γ-point phonons, permittivity and Born charges with their ground state (10 atoms, 48 k-points, further k-points of its own for the field's response): 26 s on 16 vCPUs (AMD EPYC).", "pydefect, finite-size charge corrections, 14 runs: 2 to 4 s each on 4 vCPUs, summing to 37 s.", "Its runs, timed or not, include those on the perfect crystal, and the semilocal search for the defect's structures."]}}